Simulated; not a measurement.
{"film": "amorphous InGaZnO₄", "defect": "one added H", "method": "Plane-wave PAW DFT in VASP 6.6.1, with the potentials In_d, Ga_d_GW, Zn, O and H, at 450 eV, in a periodic amorphous cell of about 72 metal atoms, made self-consistent at the one k-point (¼, ¼, ¼). Each run begins with a rough one in PBEsol, which in a charged cell gives a BRMIX warning, as it starts from neutral atoms. Every run is a single point at a structure that r²SCAN relaxed in our DFT code, in a cell that a learned potential had quenched. A defect's structure is a minimum from a search about one site. It needn't be the lowest there, nor its charge the stable one. The cell has one defect for about 100 O, and a uniform background cancels any charge. Its O are matched to the perfect film's by the least movement, which also names any vacant site, and a distance from the defect is from the nearest of that site and its H. The O K edge is the absorption of X-rays by one O's 1s electron, in the dipole approximation, as the mean of three polarisations. The cell is made self-consistent, without spin, with a whole 1s electron or half of one taken from that O and from the cell, in the meta-GGA r²SCAN or LAK. With that density held, the empty levels are found at four special k-points. A line's energy is its level, plus the cost in total energy of the whole hole in the same functional, plus one constant for each method, which puts crystalline ZnO's highest peak at 537.6 eV, the median of seven published spectra, which span 1.1 eV. Lines are Gaussians, 1 eV wide at half height, and there are no vibrations or excitations of a second electron. Everything is for 528 to 548 eV. The edge is where the cross-section first reaches 0.25 Mb, the mean energy is weighted by it, and a peak is a maximum that stands out by 3% of the highest. An initial-state shift is the depth of r²SCAN's 1s level with no hole, less the mean in the perfect cell. For that, the levels of the half of the atoms that lie furthest from the defect are aligned with the perfect cell's. The O is the hydroxyl's, or at a vacancy the one within 4 Å whose level the vacancy changes most, up or down. It's compared with the O at the same site of the perfect film. A film's spectrum would be the mean over all its O. The initial-state shifts aren't corrected for the charged defect's periodic images or background. In, Ga and Zn count as bonded to O within 2.65, 2.35 and 2.5 Å, and to H within 2.45, 2.2 and 2.25, and H to O within 1.3.", "film's_making": "The film is modelled by 8 cubic, periodic and stoichiometric cells of 168 atoms, with no surface and no hydrogen of their own. A learned potential cooled each from a melt, at 10 K/ps from 1,900 to 700 K, at no pressure. r²SCAN relaxed the cells to zero pressure, though a cube keeps a shear stress of about 1 GPa, and aged them: it put a vacancy (neutral, and +2) or a proton at each O, or a hydride beside each metal atom, relaxed, undid that and relaxed again, and kept any form that was over 0.04 eV lower with no O–O or metal–metal bond. A wider search can still find lower ones. A sputtered or ALD film isn't made so, and its structure may differ.", "known_errors": "At three sites in r²SCAN with a whole hole, a 3×3×3 mesh in place of the four k-points changed the cross-section by 1% on average, and moved the edge and peaks by at most 0.1 eV, though a faint peak can come or go. No larger cell was tried, and no second code has repeated a spectrum.", "lab_check": "Six measured peaks of crystalline β-Ga₂O₃, In₂O₃ and Mg(OH)₂ were compared with our nearest ones. On the scale that we had fixed beforehand, from the highest peaks of ZnO and MgO, r²SCAN's with a whole hole were 1.0 eV off on average, or 30% of the peaks' spacing, which misses our bar of 15%. That matched different peaks of MgO, so after seeing the spectra we set the scale here on ZnO alone. On it the miss is 0.5 eV (15%) with a whole hole in either functional, which is no fresh test. Half a hole does as well on the oxides, but gives no separate first peak in the hydroxide. The heights weren't checked, and we found no measured spectrum of a film like these or of a defect.", "series": "O K edges: added H atoms in amorphous InGaZnO₄", "cell": {"name": "cell 2, site 89", "atoms_with_no_defect": "In24 Ga24 Zn24 O96", "side_Å": 12.93, "film's_density_g/cm³": 5.84}, "charge": "+1", "hydrogen_is": "a hydroxyl", "atoms_within_4_Å_of_the_defect_or_described_below,_by_their_numbers_in_this_cell,_xyz_in_Å": "H 168: 0.00 0.00 0.00; O 84: 0.08 -0.34 0.91; O 160: -1.28 -0.28 -1.24; Zn 52: -1.37 -1.75 0.12; O 152: 1.80 -0.38 -1.36; Zn 62: -0.33 1.15 2.07; In 14: 1.93 -1.37 0.73; Ga 31: -1.91 1.44 -1.25; Ga 46: 1.16 0.95 -2.42; O 102: -1.08 2.65 -0.06; O 72: 0.43 -3.06 0.26; O 125: -0.24 2.20 -2.30; O 123: -2.66 -1.06 1.64; O 146: 1.06 2.39 2.23; O 157: 3.24 0.17 1.20; In 7: -1.27 -1.41 -2.98; O 89: -2.15 1.66 2.27; O 86: -3.45 1.43 -0.15; O 121: -1.84 -2.91 -1.49; O 118: -0.55 -0.14 3.76; O 91: 0.16 0.13 -3.82; Ga 40: -3.48 0.62 1.52; O 116: 1.86 -1.99 2.78; Ga 35: -1.76 -1.45 3.19", "O": "atom 84", "is": "a hydroxyl's O", "neighbours_(and_how_many_O_each_metal_has)": "Zn at 1.93 Å (4 O), In at 2.13 Å (6 O), Zn at 2.17 Å (5 O); H at 0.979 Å", "from_the_defect_Å": 0.98, "in_the_perfect_film": "Zn at 1.89 Å (4 O), Zn at 1.94 Å (4 O), Ga at 2.01 Å (5 O), In at 2.34 Å (6 O)", "moved_from_there_Å": 0.79, "initial-state_shift_in_r²SCAN_eV": 0.75, "of_which_the_change_from_the_perfect_film_eV": 0.53, "absorption_in_the_perfect_film": {"cross-section_in_Mb_at_every_0.5_eV_from_528_eV": {"r²SCAN, whole hole": "0.00 0.00 0.00 0.00 0.00 0.00 0.01 0.05 0.12 0.28 0.57 1.00 1.22 1.13 1.00 0.91 0.69 0.57 0.59 0.68 0.73 0.72 0.68 0.61 0.59 0.60 0.54 0.48 0.49 0.46 0.44 0.49 0.53 0.49 0.42 0.39 0.36 0.34 0.33 0.33 0.32", "r²SCAN, half a hole": "0.00 0.00 0.00 0.00 0.00 0.01 0.04 0.09 0.16 0.27 0.49 0.79 1.04 1.18 1.25 1.07 0.81 0.71 0.73 0.76 0.77 0.87 0.87 0.79 0.80 0.74 0.62 0.61 0.61 0.56 0.55 0.59 0.62 0.58 0.53 0.48 0.44 0.41 0.40 0.39 0.37", "LAK, whole hole": "0.00 0.00 0.00 0.00 0.00 0.00 0.02 0.06 0.16 0.35 0.68 1.05 1.14 1.03 0.92 0.83 0.65 0.54 0.57 0.66 0.68 0.67 0.65 0.59 0.59 0.60 0.53 0.47 0.48 0.45 0.45 0.49 0.51 0.46 0.40 0.37 0.35 0.34 0.33 0.33 0.31"}, "peaks_in_eV_(and_Mb)": {"r²SCAN, whole hole": "534.0 (1.23), 538.0 (0.73), 544.0 (0.53)", "r²SCAN, half a hole": "534.9 (1.25), 538.7 (0.90), 543.9 (0.62)", "LAK, whole hole": "533.9 (1.14), 537.8 (0.68), 543.9 (0.51)"}, "edge_eV": {"r²SCAN, whole hole": 532.43, "r²SCAN, half a hole": 532.42, "LAK, whole hole": 532.27}, "mean_energy_eV": {"r²SCAN, whole hole": 538.81, "r²SCAN, half a hole": 539.1, "LAK, whole hole": 538.77}}, "absorption_with_the_defect": {"cross-section_in_Mb_at_every_0.5_eV_from_528_eV": {"r²SCAN, whole hole": "0.00 0.00 0.00 0.00 0.00 0.00 0.00 0.00 0.00 0.02 0.06 0.14 0.28 0.50 0.71 0.84 0.91 0.97 1.00 1.03 1.16 1.26 1.28 1.20 0.99 0.80 0.76 0.72 0.67 0.60 0.50 0.42 0.38 0.38 0.37 0.34 0.33 0.33 0.30 0.26 0.26", "r²SCAN, half a hole": "0.00 0.00 0.00 0.00 0.00 0.00 0.00 0.01 0.02 0.05 0.09 0.16 0.26 0.39 0.48 0.57 0.65 0.71 0.78 0.84 0.85 0.97 1.25 1.50 1.38 1.19 1.12 1.09 1.05 0.90 0.74 0.64 0.59 0.56 0.49 0.45 0.45 0.41 0.36 0.33 0.31", "LAK, whole hole": "0.00 0.00 0.00 0.00 0.00 0.00 0.00 0.00 0.00 0.02 0.06 0.14 0.27 0.49 0.69 0.82 0.92 0.96 0.99 1.02 1.16 1.24 1.24 1.16 0.98 0.77 0.71 0.68 0.64 0.58 0.49 0.43 0.39 0.38 0.37 0.34 0.33 0.34 0.30 0.26 0.26"}, "peaks_in_eV_(and_Mb)": {"r²SCAN, whole hole": "538.9 (1.29)", "r²SCAN, half a hole": "539.6 (1.51)", "LAK, whole hole": "538.7 (1.25)"}, "edge_eV": {"r²SCAN, whole hole": 533.92, "r²SCAN, half a hole": 533.97, "LAK, whole hole": 533.93}, "mean_energy_eV": {"r²SCAN, whole hole": 539.61, "r²SCAN, half a hole": 540.38, "LAK, whole hole": 539.62}}, "change_from_the_perfect_film_eV": {"edge": {"r²SCAN, whole hole": 1.49, "r²SCAN, half a hole": 1.55, "LAK, whole hole": 1.65}, "mean energy": {"r²SCAN, whole hole": 0.8, "r²SCAN, half a hole": 1.27, "LAK, whole hole": 0.85}}, "run_times": ["r²SCAN ground state, with core levels and field gradients, in VASP, 2 runs (168 to 169 atoms): 895 to 1,333 s each on 16 vCPUs (AMD EPYC).", "r²SCAN single point with a core hole, and its absorption at that density, in VASP, 2 runs (168 to 169 atoms): 1,558 to 2,259 s each on 16 vCPUs (AMD EPYC, Intel Xeon).", "r²SCAN single point with half a core hole, and its absorption at that density, in VASP, 2 runs (168 to 169 atoms): 1,590 to 3,693 s each on 16 vCPUs (AMD EPYC).", "LAK single point with a core hole, and its absorption at that density, in VASP, 2 runs (168 to 169 atoms): 3,159 to 5,329 s each on 16 vCPUs (AMD EPYC, Intel Xeon).", "LAK ground state, with core levels and field gradients, in VASP, 2 runs (168 to 169 atoms): 508 to 850 s each on 16 vCPUs (AMD EPYC, Intel Xeon)."]}